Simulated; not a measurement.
{"material": "amorphous Sn₄₆Ga₂₉Zn₁₆Hf₉ oxide", "family": "amorphous oxide semiconductors", "design": {"base": "Sn", "second": "Zn", "second_percent": 16, "third": "Hf", "third_percent": 9, "fourth": "Ga", "fourth_percent": 29}, "nominal_atomic_percent": {"Ga": 10.76, "Hf": 3.34, "O": 62.89, "Sn": 17.07, "Zn": 5.94}, "method": "One cell of this glass, which learned potentials quenched from the melt and DFT then relaxed. One cell's values scatter about the glass's. Springs kept the hot anions from pairing. So fast a quench leaves more disorder than a real glass has, and the composition may really crystallise or unmix. VASP then calculated the cells in r²SCAN+rVV10 at one k-point, without spin. A cell counts as relaxed if no force is over 0.15 eV/Å. A learned potential proposes how the ions follow a strain or a field, and directions in which it slides are pinned. That can leave one cell's modulus a fifth too high. The moduli are Voigt's averages, an upper bound. Neighbours are counted within 1.32 times the cation's usual distance to its three nearest anions, and their means are over the cations. The mean bond length averages each kind of bond's median. The formation energy is from the elements' crystals and molecules, whose runs had their own cutoff and k-meshes, with no correction. The electrons' responses are plain r²SCAN's. ε∞ is from our DFT code, by perturbation theory on a 3×3×3 mesh, with the cells as VASP had relaxed them. The ions' part of κ is VASP's, with Born charges from a finite field at one k-point. The spectrum is VASP's, of independent electrons on a 3×3×3 mesh, with the empty bands raised by HSE06's shift. Tauc's line is fitted where α is 30,000 to 200,000 per cm, and no gap is given where it ends well below the cells' lowest transitions. The index is at 633 nm, from our DFT code's ε∞, with that spectrum's dispersion.", "check_against_measurements": {"summary": "Against measurements on dense films and bulk glasses of oxides and oxynitrides, this method's mean error, and its root-mean-square error in a change, were: density 1% low and 5% (45 cases); Young's modulus 18% low and 21% (29 cases); index 1% high and 3% (34 cases); dielectric constant κ 3% low and 37% (76 cases); Tauc gap 13% low and 23% (31 cases, and 1 with no value). Over amorphous materials of all sorts, they were 1% high and 2% for 50 bond lengths, and 1% high and 13% for 53 coordination numbers. No formation energy or thermal conductivity was compared. Those cases had ε∞ from VASP's finite field at one k-point, so the index and κ with our DFT code's ε∞ haven't been compared with measurements.", "properties": {"density": {"bar": "met", "least_change_taken_as_resolved": "12%"}, "Young's modulus": {"bar": "missed, with an error in a change of 21% (23% among films), against a bar of 11% and 64% for predicting no change", "least_change_taken_as_resolved": "26%"}, "refractive index": {"bar": "missed, with an error in a change of 4.1% among films, against a bar of 3.5% and 19% for predicting no change", "least_change_taken_as_resolved": "7%"}, "dielectric constant κ": {"bar": "missed, with an error in a change of 37% (45% among films), against a bar of 15% and 90% for predicting no change", "least_change_taken_as_resolved": "57%"}, "mean bond length": {"bar": "missed, with an error in a change of 2.7% among films, against a bar of 2% and 22% for predicting no change", "least_change_taken_as_resolved": "4%"}, "mean coordination number": {"bar": "missed, with an error in a change of 13% (15% among films), against a bar of 10% and 69% for predicting no change", "least_change_taken_as_resolved": "17%"}}}, "atoms_in_the_cell": {"Ga": 10, "Hf": 3, "O": 61, "Sn": 17, "Zn": 6}, "density_g_per_cm3": 6.399, "youngs_modulus_gpa": 116.495, "mean_coordination": 5.361, "mean_bond_length_angstrom": 2.017, "formation_energy_ev_per_atom": -1.954, "static_dielectric_constant": 15.148, "refractive_index": 2.089, "tauc_gap_ev": 2.409, "bulk_modulus_gpa": 116.533, "shear_modulus_gpa": 43.684, "electronic_dielectric_constant": 4.175, "hse06_gap_between_levels_at_gamma_ev": 2.333, "failures": [], "structure_from_the_learned_potential": {"cubic_cell_side_angstrom": 10.646, "positions_angstrom": {"Ga": [[4.083, 6.053, 4.45], [1.304, 8.987, 0.16], [4.732, 3.643, 5.272], [8.069, 10.596, 5.494], [1.22, 7.117, 5.28], [8.163, 5.79, 8.847], [3.694, 8.014, 9.312], [1.662, 3.684, 5.049], [9.863, 4.773, 6.377], [9.359, 7.174, 1.046]], "Hf": [[2.726, 4.23, 9.967], [1.564, 1.21, 1.36], [7.457, 5.238, 3.344]], "O": [[2.788, 1.615, 2.858], [4.325, 9.825, 3.591], [7.796, 10.253, 10.034], [0.371, 10.594, 0.017], [9.153, 5.652, 2.057], [9.0, 8.873, 5.496], [8.114, 4.364, 9.983], [2.434, 2.859, 8.6], [2.98, 2.428, 5.669], [3.941, 5.257, 6.215], [3.544, 8.09, 0.526], [5.967, 8.453, 5.48], [0.397, 7.221, 3.618], [7.86, 3.222, 3.319], [0.839, 5.355, 5.509], [1.906, 8.607, 9.095], [5.473, 3.511, 6.945], [6.648, 0.44, 6.654], [0.157, 0.54, 2.89], [3.766, 10.415, 6.411], [3.638, 5.117, 1.034], [9.306, 1.264, 5.093], [9.184, 10.591, 7.382], [8.35, 7.152, 10.101], [8.204, 1.18, 1.84], [5.741, 5.0, 4.354], [1.067, 0.597, 7.264], [0.298, 7.411, 0.047], [3.136, 0.386, 0.21], [4.886, 4.314, 9.396], [9.767, 5.824, 7.935], [2.886, 6.112, 8.911], [5.572, 0.086, 1.494], [7.436, 7.253, 3.843], [1.103, 9.396, 4.949], [1.743, 9.427, 1.924], [9.712, 2.024, 9.324], [6.347, 8.17, 1.317], [9.324, 8.808, 1.864], [5.522, 6.857, 9.769], [7.089, 10.457, 3.86], [6.43, 5.296, 1.533], [4.371, 7.779, 7.59], [0.64, 7.696, 7.006], [6.947, 5.919, 7.433], [5.176, 9.576, 9.359], [4.701, 7.175, 3.072], [10.311, 2.351, 1.176], [0.298, 3.269, 6.519], [2.962, 7.38, 5.038], [0.781, 4.89, 9.846], [5.347, 2.125, 4.279], [5.328, 2.677, 1.35], [6.649, 2.061, 9.785], [3.158, 4.397, 3.974], [4.71, 1.25, 8.378], [8.648, 5.589, 5.25], [0.324, 3.524, 3.685], [7.19, 8.496, 7.815], [8.311, 3.003, 7.18], [2.205, 3.0, 0.757]], "Sn": [[6.107, 8.723, 3.355], [5.464, 9.474, 7.2], [0.054, 9.56, 6.659], [6.431, 1.488, 2.733], [4.88, 6.662, 1.136], [5.038, 0.802, 10.35], [6.887, 8.516, 9.943], [0.877, 6.682, 8.856], [9.578, 2.101, 3.198], [2.926, 1.411, 7.42], [7.643, 7.342, 5.959], [6.326, 3.891, 0.093], [6.582, 2.16, 7.726], [9.922, 1.804, 7.338], [4.919, 5.722, 7.862], [9.196, 0.725, 0.138], [0.137, 9.183, 3.134]], "Zn": [[10.606, 5.375, 3.284], [3.728, 9.698, 1.725], [3.501, 3.463, 2.248], [3.15, 9.213, 4.989], [10.05, 3.668, 10.361], [3.783, 0.999, 4.32]]}}, "structure_relaxed_by_dft": {"cubic_cell_side_angstrom": 10.623, "positions_angstrom": {"Ga": [[4.069, 6.037, 4.427], [1.331, 8.969, 0.164], [4.728, 3.633, 5.265], [8.054, 10.567, 5.485], [1.207, 7.09, 5.274], [8.136, 5.77, 8.82], [3.682, 8.013, 9.269], [1.665, 3.673, 5.044], [9.819, 4.716, 6.368], [9.333, 7.157, 1.049]], "Hf": [[2.718, 4.221, 9.946], [1.542, 1.201, 1.37], [7.449, 5.224, 3.333]], "O": [[2.765, 1.591, 2.874], [4.33, 9.805, 3.6], [7.766, 10.232, 10.002], [0.363, 10.567, 0.021], [9.136, 5.612, 2.04], [9.003, 8.85, 5.47], [8.094, 4.351, 9.971], [2.411, 2.869, 8.56], [3.002, 2.431, 5.668], [3.908, 5.225, 6.202], [3.509, 8.081, 0.516], [5.978, 8.439, 5.452], [0.395, 7.206, 3.602], [7.829, 3.21, 3.324], [0.826, 5.333, 5.508], [1.89, 8.608, 9.046], [5.505, 3.523, 6.928], [6.638, 0.452, 6.648], [0.129, 0.533, 2.895], [3.771, 10.402, 6.396], [3.632, 5.106, 1.027], [9.289, 1.27, 5.098], [9.164, 10.557, 7.382], [8.339, 7.138, 10.07], [8.173, 1.208, 1.815], [5.728, 5.004, 4.343], [1.081, 0.582, 7.268], [0.306, 7.394, 0.052], [3.116, 0.368, 0.213], [4.871, 4.296, 9.372], [9.742, 5.798, 7.913], [2.878, 6.104, 8.882], [5.564, 0.073, 1.495], [7.436, 7.241, 3.81], [1.104, 9.386, 4.951], [1.729, 9.427, 1.942], [9.686, 2.025, 9.303], [6.336, 8.153, 1.293], [9.287, 8.8, 1.859], [5.506, 6.841, 9.732], [7.091, 10.436, 3.841], [6.41, 5.289, 1.53], [4.366, 7.762, 7.543], [0.613, 7.669, 6.999], [6.92, 5.908, 7.4], [5.158, 9.561, 9.321], [4.685, 7.175, 3.055], [10.294, 2.355, 1.188], [0.325, 3.235, 6.502], [2.953, 7.356, 5.038], [0.777, 4.881, 9.831], [5.341, 2.119, 4.271], [5.296, 2.659, 1.342], [6.661, 2.048, 9.78], [3.137, 4.389, 3.949], [4.699, 1.284, 8.38], [8.627, 5.563, 5.222], [0.321, 3.512, 3.681], [7.194, 8.474, 7.785], [8.32, 3.025, 7.156], [2.207, 2.975, 0.744]], "Sn": [[6.104, 8.709, 3.326], [5.465, 9.446, 7.167], [0.068, 9.538, 6.664], [6.415, 1.486, 2.728], [4.858, 6.655, 1.124], [5.016, 0.801, 10.339], [6.874, 8.495, 9.907], [0.867, 6.665, 8.839], [9.552, 2.105, 3.201], [2.928, 1.41, 7.409], [7.642, 7.317, 5.93], [6.305, 3.881, 0.099], [6.59, 2.168, 7.727], [9.915, 1.793, 7.328], [4.895, 5.707, 7.838], [9.166, 0.725, 0.13], [0.115, 9.163, 3.144]], "Zn": [[10.592, 5.359, 3.279], [3.712, 9.675, 1.742], [3.477, 3.446, 2.246], [3.14, 9.185, 4.982], [10.019, 3.673, 10.365], [3.774, 0.986, 4.337]]}}, "run_times": ["r²SCAN response to a field in our DFT code, 4 runs (97 to 102 atoms): 29 to 41 s each on one H100."]}